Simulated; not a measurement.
{"formula": "Pd4S", "space_group": "P-42_1c", "property": "electron–phonon coupling and superconductivity", "method": {"name": "Harmonic phonons and their coupling to the electrons by linear response in r²SCAN, without spin–orbit coupling, and then the isotropic Eliashberg equations, with an assumed μ* of 0.13, the conventional value (arXiv:cond-mat/9604124), which we take at the phonons' root mean square energy", "program": "dft", "known_error": "In our tests on 39 superconductors it gave 0.3 to 5.5 times the measured transition temperature, and typically 1.3 times, on 20 its λ was typically 1.5 times the value inferred from experiment, and a few metals that hardly superconduct, or don't, got transitions of up to 12 K."}, "notes": ["The mesh of phonons stands for a supercell 15 Å wide. The electrons' smearing of 0.4 eV, with which the phonons were calculated, can hide a weak charge-density wave. For the sums over the Fermi surface, the phonons and their coupling were interpolated onto a much denser mesh.", "A transition temperature of zero means that none was found down to 0.1 K.", "Our own script gets the gap at 0 K, which is Δ and not 2Δ, from the isotropic transition by Mitrović's fit, the coherence length from that gap, and the penetration depth from λ and the plasma energy, as means over directions for a crystal without defects."], "caution": "Some of these results are doubtful; see the notes after them.", "structure": {"cell": {"a": 5.15, "c": 5.617}, "sites": [["Pd", "8e", 0.1488, 0.2676, 0.3421], ["S", "2a", 0, 0, 0]], "relaxed_in": "r²SCAN", "starting_structure": "a calculated one from the Materials Project"}, "values": {"electron_phonon_coupling_lambda": 0.36, "lambda_by_the_element_that_moves": {"Pd": 0.31, "S": 0.05}, "three_lowest_branches_share_of_lambda_percent": 19, "most_strongly_coupled_share_of_the_zone_that_gives_half_of_lambda_percent": 45, "superconducting_temperature_K": 0.1, "superconducting_temperature_at_other_mu_star_K": {"0.10": 0.3, "0.16": 0}, "superconducting_temperature_anisotropic_K": 0.12, "superconducting_temperature_by_mcmillans_formula_K": 0.12, "superconducting_temperature_by_allen_and_dynes_formula_K": 0.12, "superconducting_gap_meV": 0.015, "london_penetration_depth_nm": 86, "coherence_length_nm": 2900, "sommerfeld_coefficient_with_phonon_enhancement_mJ_per_K2_per_mol_of_formula_units": 7.7, "states_of_both_spins_at_fermi_level_per_eV_per_atom": 0.48, "plasma_energy_eV": 2.7, "root_mean_square_fermi_speed_1e6_m_per_s": 0.29, "coupling_weighted_logarithmic_mean_phonon_energy_meV": 13, "coupling_weighted_root_mean_square_phonon_energy_meV": 17, "lambda_times_mean_square_phonon_energy_meV2": 110, "phonon_energy_below_which_half_of_lambda_lies_meV": 13, "highest_phonon_energy_meV": 40}, "ground_state": {"method": "r²SCAN", "program": "dft", "energy_above_hull_meV_per_atom": 0, "magnetic_order": "none"}, "notes_on_the_results": {"notes": ["The anisotropic transition temperature is from equations that let the gap vary over the Fermi surface, and follow the density of states away from the Fermi level. At a quarter of that temperature, the middle 90% of the states at the Fermi level have gaps of 0.014 to 0.023 meV, a spread of 51% of their mean. With a transition under 1 K, that spread is unsure, and isn't among the values.", "With an eighth of the points on the mesh for the Fermi surface, λ comes out 3% lower, and the transition 0.1 K lower. The density of states on the mesh for the Fermi surface is 3% below the converged one, so λ is probably about as much too low. The figure that is given for the states at the Fermi level is the converged one, and not the mesh's. There were 2 runs, in which the phonons' mesh, the k-points and the Fermi surface's mesh stood for supercells of the following widths. At 11, 34 and 90 Å, some phonons came out imaginary between the calculated wavevectors, and λ was 0.37. The run at 15, 31 and 93 Å gave this result. Since another run had very soft or imaginary phonons, the crystal may be nearly unstable, and the result is rougher than usual. At q = (0, 0, 0.5), q = (0.5, 0, 0.5) and q = (0.5, 0.5, 0.5) in the reciprocal axes of the cell that is given, where a distortion would double the primitive cell, the phonons are merely interpolated, so an instability there could be missed."]}, "run_times": {"this_property": ["r²SCAN single point, 2 runs (10 atoms): 7 s (64 k-points) and 24 s (588 k-points) on 4 vCPUs (AMD EPYC).", "r²SCAN relaxation (10 atoms, 250 k-points, 2 steps): 18 s on 4 vCPUs (AMD EPYC).", "r²SCAN DFPT electron–phonon coupling with its ground state, Boltzmann resistivity and Eliashberg equations, 2 runs (10 atoms): 83 min (216 k-points, 8-point q-mesh, 4,096-point fine k- and q-mesh) and 5.2 h (6×6×6 k-mesh, 3×3×3 q-mesh, 18×18×18 fine k- and q-mesh) on 60 vCPUs (Intel Xeon).", "Together these used 398 vCPU-hours."]}}